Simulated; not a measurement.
{"material": "amorphous SiO₂/largely crystalline HfO₂ with an oxide layer of Be", "family": "dipole layers between amorphous silica and largely crystalline hafnia", "design": {"dopant": "Be", "codopant": null, "share": 50}, "added_cations_1e14_per_cm2": {"Be": 7.26}, "method": "Learned potentials made this structure. NEP89 quenched the two films, and PET-MAD relaxed them, and then, with every mass set to 25 u, melted the middle of the stack at 5000 K, held it at 3200 K for 4.5 ps, cooled it to 1400 K in 9 ps and then to 100 K, and relaxed it. r²SCAN at 500 eV (PAW, Γ point, dipole correction) then relaxed it for up to 12 steps, towards 0.12 eV/Å. Atoms tagged 0 stayed where the potentials put them, and those tagged 2 moved as one body. The undoped stacks' and crystalline oxides' values were calculated beforehand in the DFT code, with the same PAW files. A threshold shift is the vacuum step of a blank, which is the same stack with a layer of HfO₂, less this stack's.", "check_against_measurements": "This method missed its check: for six elements, differences between mean shifts were 0.32 V off, where 0.25 was allowed and predicting no change gives 0.44. That supports a large change's direction, and not its size. The other quantities are unchecked. No measured shift was compared for Be.", "limits": "There is no silicon channel, gate metal or fixed charge, and the layer was put at the interface by hand. The potentials have no explicit long-range electrostatics. PET-MAD's energies favour large dipoles more than r²SCAN's do, so it probably exaggerates differences between layers. The slab's free faces can set its gap. The melt's height is fixed by an assumed volume for each oxide, which the added thickness mostly repeats.", "note": "This is one small glass. Its step scatters from glass to glass by 0.6 to 1.2 V, depending on the layer, so only the mean of many is a prediction. A state's shares are as the DFT code divides it among the atoms, and another division would give other shares.", "zero_of_the_shifts": "The blank only adds HfO₂ to HfO₂, which should shift nothing, yet its vacuum step lies 0.26 ± 0.05 V from that of the stack with no layer, for an unknown cause. So the zero of these shifts is unsure by about that much, and those from the blank were mostly more negative than the measured ones.", "threshold_shift_of_all_cells_V": {"mean": 0.151, "standard_error": 0.078, "cells": 127, "mean_from_the_stack_with_no_layer": 0.411}, "r2SCAN": {"vacuum_step_hafnia_less_silica_eV": -2.399, "slab_gap_eV": 2.705, "highest_filled_state_shares": {"O": 0.95, "Si": 0.04, "Hf": 0.0, "Be": 0.01}, "lowest_empty_state_shares": {"O": 0.4, "Si": 0.01, "Hf": 0.58, "Be": 0.02}, "threshold_shift_V": 0.938, "largest_force_left_eV_per_angstrom": 0.036, "dopants": {"Be": {"effective_coordination_number": 3.23, "oxygen_bond_angstrom": 1.588, "share_of_its_oxygens_on_Si": 0.67, "share_of_its_oxygens_on_Hf": 0.38}}, "Si_O_Si_bridges": 39, "oxygens_on_one_Si": 18, "O_O_bonds": 0}, "structure_from_the_learned_potentials": {"cell_angstrom": [10.5, 10.5, 28.0], "elements": "O Si O O O O O O O O O O O Si Si Si O O Si Si O O O O Si Si O Si Si O Si O Si O O O O Si O Si Si O O O Si O O O O O Si O O O O O O O Si O Si O Si O O Si Si Si Si O O O Hf O O Hf Hf O O O O O O O O O O O O Hf O O O Hf O Hf O O O O O O Hf O Hf O O Hf Hf Hf O O Hf O O O Hf Hf O O O O Hf O Hf Hf O Hf O Hf O Hf O O Hf Hf O O O Hf O O O Hf Be Be O O Be Be O Be O Be O O Be Be O O", "tags": "0110011100010000110011011111000110010011100000101001011000011110001100111112112222211121222111121121222111221121222211221121212211222112221112121111111111111111", "positions_angstrom": [[9.02, 7.674, 6.293], [8.447, 8.108, 12.546], [5.854, 0.987, 15.072], [6.569, 7.898, 8.903], [5.704, 0.952, 7.945], [3.312, 9.945, 15.251], [9.964, 7.78, 12.832], [2.645, 1.496, 10.262], [7.184, 9.766, 6.355], [5.627, 4.313, 5.727], [6.888, 3.154, 7.612], [9.214, 2.816, 12.221], [9.786, 10.264, 6.253], [10.114, 6.482, 6.631], [3.222, 9.884, 6.573], [6.782, 3.162, 5.984], [1.539, 8.991, 17.092], [0.549, 6.076, 15.32], [4.653, 4.762, 6.993], [9.652, 3.538, 6.268], [5.716, 5.942, 10.64], [2.297, 8.157, 13.384], [3.261, 10.345, 8.125], [5.832, 2.423, 10.011], [4.169, 6.318, 11.309], [2.65, 3.942, 12.184], [1.928, 9.517, 10.022], [10.159, 4.99, 14.462], [9.175, 4.836, 8.89], [6.327, 1.685, 5.493], [5.993, 0.391, 6.421], [6.94, 10.43, 10.06], [2.344, 9.667, 13.947], [0.166, 2.249, 6.126], [3.303, 5.57, 6.568], [0.09, 3.459, 14.831], [5.41, 5.811, 7.959], [2.508, 6.942, 6.985], [4.758, 0.447, 11.44], [7.714, 2.86, 12.858], [7.629, 9.022, 9.578], [2.224, 7.022, 8.578], [3.272, 8.268, 6.493], [9.987, 6.098, 8.223], [8.67, 9.215, 6.784], [1.891, 0.118, 5.952], [8.245, 8.491, 10.973], [4.352, 3.371, 7.829], [6.918, 1.651, 12.181], [10.084, 5.055, 5.821], [0.534, 0.724, 6.656], [9.781, 4.484, 10.316], [1.067, 7.062, 6.274], [0.722, 9.573, 14.372], [9.047, 2.954, 17.126], [8.748, 9.251, 8.405], [8.274, 3.358, 5.412], [9.363, 3.619, 7.851], [5.638, 2.512, 8.418], [3.592, 2.639, 12.397], [6.141, 1.059, 10.884], [3.332, 4.958, 11.13], [10.253, 3.973, 11.736], [4.597, 10.316, 5.853], [0.81, 0.624, 8.285], [6.348, 6.304, 9.159], [3.338, 1.172, 11.708], [5.191, 6.993, 14.272], [2.168, 0.381, 9.175], [7.698, 5.417, 9.154], [7.939, 9.207, 13.688], [1.235, 3.378, 11.644], [0.098, 7.305, 17.142], [5.391, 8.558, 14.043], [3.914, 6.772, 15.291], [1.995, 0.736, 22.155], [0.567, 2.191, 17.061], [7.456, 8.616, 18.936], [3.744, 7.134, 22.587], [3.744, 9.941, 22.528], [7.243, 9.943, 22.535], [7.246, 1.885, 22.586], [3.745, 4.692, 22.533], [8.61, 5.222, 14.826], [5.377, 6.076, 17.919], [6.494, 6.279, 14.934], [8.985, 4.739, 20.579], [2.389, 1.408, 16.91], [8.993, 7.46, 20.772], [8.994, 0.738, 22.158], [5.493, 9.987, 20.574], [5.409, 2.207, 17.348], [7.647, 0.32, 16.944], [5.525, 4.145, 18.262], [10.494, 8.631, 18.883], [1.995, 5.986, 22.16], [3.89, 3.587, 15.492], [4.93, 6.223, 12.824], [8.984, 9.987, 20.574], [7.556, 6.702, 12.632], [7.242, 4.694, 22.541], [5.494, 4.738, 20.579], [5.496, 0.737, 22.159], [7.304, 3.642, 19.018], [3.337, 8.339, 16.673], [3.81, 8.457, 18.699], [3.744, 1.882, 22.586], [0.245, 3.323, 21.06], [7.251, 2.25, 16.336], [1.914, 4.924, 18.546], [1.992, 4.734, 20.577], [1.635, 4.001, 16.821], [3.746, 8.572, 21.057], [1.995, 2.208, 20.768], [5.495, 7.459, 20.774], [1.992, 9.983, 20.572], [4.051, 1.712, 15.964], [5.683, 7.877, 18.462], [0.242, 9.942, 22.525], [0.245, 7.134, 22.586], [5.5, 8.765, 16.683], [0.111, 0.575, 18.269], [0.245, 8.571, 21.056], [8.628, 6.127, 17.193], [7.245, 3.328, 21.063], [8.891, 9.926, 18.286], [7.246, 7.136, 22.588], [3.745, 3.323, 21.059], [0.346, 3.455, 18.898], [9.061, 4.558, 18.424], [0.246, 1.883, 22.585], [8.993, 5.988, 22.163], [5.497, 2.21, 20.774], [2.292, 6.51, 17.197], [6.62, 9.667, 15.125], [5.496, 5.987, 22.164], [8.995, 2.211, 20.772], [0.243, 4.692, 22.531], [9.485, 8.982, 16.482], [2.622, 5.12, 15.41], [3.637, 3.821, 18.89], [1.994, 7.457, 20.77], [10.223, 5.14, 12.851], [7.244, 8.577, 21.06], [0.729, 8.226, 13.42], [7.574, 5.532, 16.06], [0.15, 5.973, 18.636], [7.018, 4.343, 12.803], [10.255, 10.022, 15.469], [6.494, 5.69, 12.028], [8.09, 2.413, 14.417], [7.531, 5.659, 13.836], [10.152, 1.072, 15.552], [1.017, 9.773, 18.366], [2.554, 0.353, 12.867], [3.609, 7.631, 10.742], [9.681, 2.239, 14.669], [2.484, 8.09, 9.707], [2.395, 4.792, 13.523], [6.778, 4.227, 16.555]]}, "structure_after_r2SCAN": {"cell_angstrom": [10.5, 10.5, 28.0], "elements": "O Si O O O O O O O O O O O Si Si Si O O Si Si O O O O Si Si O Si Si O Si O Si O O O O Si O Si Si O O O Si O O O O O Si O O O O O O O Si O Si O Si O O Si Si Si Si O O O Hf O O Hf Hf O O O O O O O O O O O O Hf O O O Hf O Hf O O O O O O Hf O Hf O O Hf Hf Hf O O Hf O O O Hf Hf O O O O Hf O Hf Hf O Hf O Hf O Hf O O Hf Hf O O O Hf O O O Hf Be Be O O Be Be O Be O Be O O Be Be O O", "tags": "0110011100010000110011011111000110010011100000101001011000011110001100111112112222211121222111121121222111221121222211221121212211222112221112121111111111111111", "positions_angstrom": [[9.02, 7.674, 6.293], [8.433, 7.992, 12.509], [5.821, 0.819, 15.014], [6.569, 7.898, 8.903], [5.704, 0.952, 7.945], [3.284, 9.784, 15.22], [9.948, 7.649, 12.79], [2.647, 1.49, 10.256], [7.184, 9.766, 6.355], [5.627, 4.313, 5.727], [6.888, 3.154, 7.612], [9.17, 2.733, 12.149], [9.786, 10.264, 6.253], [10.114, 6.482, 6.631], [3.222, 9.884, 6.573], [6.782, 3.162, 5.984], [1.48, 8.796, 17.026], [0.503, 5.898, 15.301], [4.653, 4.762, 6.993], [9.652, 3.538, 6.268], [5.69, 5.899, 10.614], [2.276, 8.034, 13.331], [3.261, 10.345, 8.125], [5.819, 2.398, 10.013], [4.137, 6.23, 11.281], [2.631, 3.841, 12.14], [1.952, 9.517, 10.037], [10.114, 4.828, 14.425], [9.175, 4.836, 8.89], [6.327, 1.685, 5.493], [5.993, 0.391, 6.421], [6.948, 10.405, 10.039], [2.322, 9.541, 13.902], [0.166, 2.249, 6.126], [3.303, 5.57, 6.568], [0.05, 3.292, 14.768], [5.41, 5.811, 7.959], [2.508, 6.942, 6.985], [4.734, 0.366, 11.387], [7.686, 2.763, 12.813], [7.633, 9.004, 9.57], [2.224, 7.022, 8.578], [3.272, 8.268, 6.493], [9.987, 6.098, 8.223], [8.67, 9.215, 6.784], [1.891, 0.118, 5.952], [8.228, 8.436, 10.96], [4.352, 3.371, 7.829], [6.874, 1.554, 12.168], [10.084, 5.055, 5.821], [0.534, 0.724, 6.656], [9.781, 4.467, 10.306], [1.067, 7.062, 6.274], [0.699, 9.451, 14.315], [9.0, 2.778, 17.053], [8.748, 9.251, 8.405], [8.274, 3.358, 5.412], [9.363, 3.619, 7.851], [5.638, 2.512, 8.418], [3.574, 2.547, 12.4], [6.112, 1.008, 10.848], [3.314, 4.861, 11.089], [10.231, 3.882, 11.7], [4.597, 10.316, 5.853], [0.81, 0.624, 8.285], [6.348, 6.304, 9.159], [3.322, 1.087, 11.689], [5.148, 6.846, 14.241], [2.168, 0.381, 9.175], [7.698, 5.417, 9.154], [7.924, 9.059, 13.68], [1.21, 3.28, 11.614], [0.039, 7.1, 17.083], [5.348, 8.409, 14.003], [3.869, 6.607, 15.251], [1.932, 0.507, 22.087], [0.52, 1.996, 17.006], [7.404, 8.412, 18.87], [3.681, 6.906, 22.519], [3.681, 9.713, 22.46], [7.18, 9.715, 22.467], [7.183, 1.657, 22.518], [3.682, 4.464, 22.465], [8.565, 5.064, 14.784], [5.331, 5.878, 17.891], [6.455, 6.136, 14.9], [8.922, 4.51, 20.511], [2.344, 1.235, 16.849], [8.931, 7.232, 20.704], [8.931, 0.51, 22.09], [5.43, 9.758, 20.506], [5.354, 2.001, 17.285], [7.594, 0.136, 16.896], [5.46, 3.934, 18.192], [10.434, 8.423, 18.822], [1.932, 5.758, 22.092], [3.856, 3.422, 15.483], [4.895, 6.089, 12.795], [8.921, 9.759, 20.506], [7.537, 6.59, 12.595], [7.18, 4.466, 22.473], [5.431, 4.51, 20.51], [5.433, 0.509, 22.091], [7.238, 3.409, 18.945], [3.28, 8.158, 16.628], [3.753, 8.263, 18.645], [3.682, 1.654, 22.517], [0.182, 3.095, 20.992], [7.199, 2.067, 16.269], [1.857, 4.723, 18.482], [1.929, 4.506, 20.509], [1.572, 3.809, 16.764], [3.684, 8.344, 20.989], [1.932, 1.98, 20.7], [5.432, 7.231, 20.706], [1.929, 9.755, 20.504], [4.003, 1.525, 15.892], [5.631, 7.688, 18.398], [0.18, 9.714, 22.457], [0.183, 6.906, 22.517], [5.448, 8.583, 16.636], [0.054, 0.37, 18.207], [0.182, 8.343, 20.988], [8.546, 5.938, 17.153], [7.182, 3.1, 20.994], [8.831, 9.726, 18.222], [7.183, 6.908, 22.52], [3.682, 3.095, 20.991], [0.286, 3.245, 18.839], [8.992, 4.355, 18.357], [0.184, 1.655, 22.516], [8.93, 5.76, 22.095], [5.434, 1.982, 20.706], [2.254, 6.316, 17.166], [6.582, 9.499, 15.089], [5.433, 5.759, 22.096], [8.932, 1.983, 20.704], [0.181, 4.464, 22.463], [9.43, 8.791, 16.417], [2.589, 4.944, 15.377], [3.575, 3.612, 18.828], [1.932, 7.229, 20.702], [10.202, 5.029, 12.83], [7.181, 8.349, 20.992], [0.713, 8.12, 13.35], [7.513, 5.348, 16.007], [0.088, 5.757, 18.563], [6.98, 4.241, 12.764], [10.188, 9.846, 15.398], [6.467, 5.591, 11.989], [8.055, 2.294, 14.367], [7.5, 5.533, 13.79], [10.071, 0.896, 15.495], [0.941, 9.563, 18.29], [2.557, 0.26, 12.862], [3.573, 7.562, 10.76], [9.624, 2.085, 14.634], [2.481, 8.077, 9.712], [2.376, 4.676, 13.49], [6.715, 4.04, 16.487]]}, "run_times": ["melt and quench of 2 cells with the learned potential PET-MAD, 64 runs (160 atoms): 2,552 to 5,423 s each on 4 vCPUs (AMD EPYC, Intel Xeon).", "r²SCAN relaxation, 127 runs (160 atoms): 100 to 763 s each on 16 vCPUs (AMD EPYC, Intel Xeon).", "HSE06 single point, 4 runs (160 atoms): 381 to 795 s each on 16 vCPUs (AMD EPYC, Intel Xeon)."]}